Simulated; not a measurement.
{"formula": "ScAuIn2", "space_group": "P4/mmm", "property": "electric field gradients and quadrupole couplings", "method": {"name": "r²SCAN", "program": "dft", "known_error": "These runs use's own PAW data, which differ from the ground state's."}, "notes": ["The gradients are for atoms at rest. Vzz is the tensor's principal value of largest size. A coupling is the size of eQVzz/h, for the isotope's tabulated quadrupole moment Q (Stone, IAEA, INDC(NDS)-0833, 2021).", "Spin–orbit coupling is left out, which can move the gradients at and beside Au and In. In our tests it moved some heavy elements' by next to nothing, and Bi's in Bi₂Se₃ by over half."], "caution": "Some of these results are doubtful; see the notes after them.", "structure": {"cell": {"a": 4.362, "c": 4.339}, "sites": [["Sc", "1a", 0, 0, 0], ["Au", "1c", 0.5, 0.5, 0], ["In", "2e", 0, 0.5, 0.5]], "relaxed_in": "r²SCAN", "starting_structure": "a calculated one from the Alexandria database"}, "values": {"sites": {"Sc": {"Vzz_1e21_V_per_m2": 0.28, "asymmetry": 0.0, "isotope": "45Sc", "quadrupole_coupling_size_MHz": 1.5, "highest_NQR_line_MHz": 0.321}, "Au": {"Vzz_1e21_V_per_m2": 5.88, "asymmetry": 0.0, "Vzz_axis": "along c", "isotope": "197Au", "quadrupole_coupling_size_MHz": 77.8, "highest_NQR_line_MHz": 38.9}, "In": {"Vzz_1e21_V_per_m2": 10.7, "asymmetry": 0.47, "isotope": "115In", "quadrupole_coupling_size_MHz": 200, "highest_NQR_line_MHz": 32.8}}}, "ground_state": {"method": "r²SCAN", "program": "dft", "energy_above_hull_meV_per_atom": 66, "magnetic_order": "none"}, "notes_on_the_results": {"notes": ["By Löwdin's projections in the DFT code, Au's d orbitals hold 9.63 electrons, and dxy + dx²−y² − (dxz + dyz)/2 − dz² is −0.03, with z along the axis of Vzz. These counts move charge from anions to cations, so they compare only between sites with like neighbours, and to about 0.03 electron. A positive imbalance makes Vzz more positive, but uneven p orbitals, which aren't counted, often outweigh it.", "The gradient at Au is less sure than the known error says. Those of linear gold(I) were 11 to 38% too small, and those of square-planar gold(III) up to 1.9 mm/s off, most of all where the measured one is near zero.", "At Sc and In, a coarser mesh of k-points may change the gradient by up to a quarter, or by 0.04 × 10²¹ V/m² where it is small."]}, "run_times": {"this_property": ["r²SCAN single point with electric field gradients (4 atoms, 11,664 k-points): 90 s on 4 vCPUs (Intel Xeon).", "r²SCAN single point with electric field gradients on a coarser k-mesh as a check (4 atoms, 4,704 k-points): 22 s on 4 vCPUs (Intel Xeon).", "r²SCAN single point (4 atoms, 2,592 k-points): 57 s on 4 vCPUs (Intel Xeon).", "Together these used 11 vCPU-minutes."]}}